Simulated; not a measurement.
{"formula": "ScMg", "space_group": "Pm-3m", "property": "relaxed structure and formation energy", "method": {"name": "r²SCAN", "program": "dft", "known_error": "On alloys and other crystals with few anions or none in our tests, it missed measured formation enthalpies by 0.05 eV per atom and volumes by 1.5% on average. Its competing phases and elements may have used any of our builds. Put on one zero, their energies agreed within 0.13 meV per atom in nine of ten, but about one magnetic run in fifty ended in another state."}, "notes": ["The hull is built from a list of measured and predicted phases of these elements, in the same method. Most of those were relaxed by a learned potential and then loosely by DFT, which in a few left the potential's cell as it was.", "In our tests the cohesive energies of 22 transition metals missed by 0.4 eV per atom on average, and a compound carries its elements' errors in proportion.", "The states at the Fermi level are averaged over about 0.1 eV.", "The formation energy is relative to hcp Sc (ferromagnetic in r²SCAN, unlike the real metal; the moments lower that metal by about 40 meV per Sc atom) and hcp Mg."], "caution": "Some of these results are doubtful; see the notes after them.", "values": {"formation_energy_eV_per_atom": -0.04, "energy_above_hull_meV_per_atom": 0, "cohesive_energy_eV_per_atom": 2.91, "band_gap_eV": 0.0, "states_at_fermi_level_per_eV_per_atom": 1.01, "unenhanced_sommerfeld_coefficient_mJ_per_K2_per_mol_of_atoms": 2.39, "density_g_per_cm3": 2.47, "volume_Å3_per_atom": 23.29, "magnetic_order": "antiferromagnetic", "kind_of_order_is_decided_in_this_method": false, "net_moment_μB_per_formula_unit": 0.0, "dimensions_of_bonding": 3, "is_polar": false, "nearest_neighbours_Å": {"Sc–Mg": 3.12}, "neighbours": {"Sc": "8 Mg at 3.12 Å and 6 Sc at 3.60 Å", "Mg": "8 Sc at 3.12 Å and 6 Mg at 3.60 Å"}, "lowest_mixture_of_other_formulas": [{"formula": "Sc11Mg13", "space_group": "Cmmm", "share_of_atoms": 0.632, "formation_energy_eV_per_atom": -0.036, "structure_is_by_analogy": true}, {"formula": "Sc4Mg3", "space_group": "I4/mmm", "share_of_atoms": 0.368, "formation_energy_eV_per_atom": -0.036, "structure_is_from": "Alexandria"}], "energy_above_that_mixture_meV_per_atom": -3}, "structure": {"cell": {"a": 3.598}, "sites": [["Sc", "1a", 0, 0, 0], ["Mg", "1b", 0.5, 0.5, 0.5]], "relaxed_in": "r²SCAN", "before_relaxation": {"source": "a calculated one from the Open Quantum Materials Database", "space_group": "Pmma", "cell": {"a": 5.11, "b": 3.478, "c": 5.128}, "sites": [["Sc", "2e", 0.25, 0, 0.2276], ["Mg", "2f", 0.25, 0.5, 0.7272]]}}, "notes_on_the_results": {"notes": ["DFT reaches this structure both by itself and after a learned potential has taken the relaxation's first steps. No distortion of lower symmetry was looked for, except any that an order of spins or orbitals brings, so the crystal may be unstable against one.", "The crystal's relaxation began in space group Pmma with 4 atoms in the primitive cell, and ended within 0.03 Å of the higher symmetry of space group Pm-3m.", "No other structure of this formula was found to lie lower.", "The magnetic order is undecided, since the lowest states are too close to rank with confidence. DFT often gives a metal weak moments that the real one lacks, so this one's may not be real.", "In its magnetic order, a distortion strains the crystal by up to 0.7%, which is averaged out in the structure that is given."]}, "run_times": {"relaxation_and_ground_state": ["The learned potential PET-MAD, first guess at the structure, which DFT may not use (4 atoms): 10 s on 4 vCPUs (AMD EPYC).", "r²SCAN single point, 26 runs: from 5 s (4 atoms, 350 k-points, light settings) to 31 s (8 atoms, 180 k-points, spin-polarised, light settings) on 4 vCPUs (Intel Xeon), summing to 6.2 min.", "r²SCAN single point (4 atoms, 2,250 k-points, spin-polarised): 8 s on 16 vCPUs (AMD EPYC).", "r²SCAN relaxation, 17 runs: from 8 s (8 atoms, 210 k-points, spin-polarised, 5 steps) to 1.8 min (8 atoms, 1,152 k-points, spin-polarised, 4 steps) on 16 vCPUs, summing to 7.0 min.", "r²SCAN relaxation, 3 runs (4 atoms): from 15 s (400 k-points, 5 steps) to 19 s (160 k-points, spin-polarised, 4 steps) on 4 vCPUs (Intel Xeon), summing to 49 s.", "r²SCAN single point with band energies (4 atoms, 2,250 k-points, bands at 414 k-points, spin-polarised): 23 s on 16 vCPUs (AMD EPYC).", "Together these used 2.5 vCPU-hours."]}}